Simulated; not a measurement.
{"formula": "Pd6In2As", "space_group": "P-62m", "property": "electric field gradients and quadrupole couplings", "method": {"name": "r²SCAN", "program": "dft", "known_error": "In our tests on 74 crystals, 83 quadrupole couplings of various elements lay typically 10% from the measured ones, and within 25% four times in five, though small ones can be far off."}, "notes": ["Spin–orbit coupling is left out, which can move the gradients at and beside In. In our tests it moved some heavy elements' by next to nothing, and Bi's in Bi₂Se₃ by over half."], "caution": "Some of these results are doubtful; see the notes after them.", "values": {"sites": null}, "structure": {"cell": {"a": 7.076, "c": 3.419}, "sites": [["Pd", "3f", 0.254, 0, 0], ["Pd", "3g", 0.6129, 0, 0.5], ["In", "2c", "1/3", "2/3", 0], ["As", "1b", 0, 0, 0.5]], "relaxed_in": "r²SCAN", "starting_structure": "a calculated one from the Alexandria database"}, "ground_state": {"method": "r²SCAN", "program": "dft", "energy_above_hull_meV_per_atom": 45, "magnetic_order": "none"}, "notes_on_the_results": {"notes": ["The gradients are for atoms at rest. Vzz is the tensor's principal value of largest size, in 10²¹ V/m², and η its asymmetry. C_Q is the size of eQVzz/h, for ⁷⁵As, which has spin 3/2 and Q = +311 mb (Stone, IAEA, INDC(NDS)-0833, 2021). A site's number counts its element's sites in the structure's order. None is given as a value, since a gradient at As didn't settle.", "The gradient at As didn't settle, since its Vzz of about +0.25 changes by 0.16 on a coarser mesh of k-points.", "Vzz at other sites: Pd1 −4.06, Pd2 +2.95, In +10.2. Vzz at Pd is unsure, since it's what is left of large parts that cancel, on which our codes have disagreed.", "At another element's site that isn't called unsure, a coarser mesh of k-points may change the gradient by up to a quarter, or by 0.04 × 10²¹ V/m² where it is small."]}, "run_times": {"this_property": ["r²SCAN single point with electric field gradients (9 atoms, 3,456 k-points): 30 s on 16 vCPUs (AMD EPYC).", "r²SCAN single point with electric field gradients (9 atoms, 1,539 k-points): 42 s on 4 vCPUs (AMD EPYC).", "Together these used 11 vCPU-minutes."]}}